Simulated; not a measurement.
{"formula": "TiPd", "space_group": "P4/mmm", "property": "relaxed structure and formation energy", "method": {"name": "r²SCAN", "program": "dft", "known_error": "On alloys and other crystals with few anions or none in our tests, it missed measured formation enthalpies by 0.05 eV per atom and volumes by 1.5% on average. Its competing phases and elements may have used any of our builds. Put on one zero, their energies agreed within 0.13 meV per atom in nine of ten, but about one magnetic run in fifty ended in another state."}, "notes": ["A learned potential took the relaxation's first steps, and DFT finished it. No distortion of lower symmetry was looked for, except any that an order of spins or orbitals brings, so the crystal may be unstable against one.", "The hull is built from a list of measured and predicted phases of these elements, in the same method. Most of those were relaxed by a learned potential and then loosely by DFT, which in a few left the potential's cell as it was.", "In our tests the cohesive energies of 22 transition metals missed by 0.4 eV per atom on average, and a compound carries its elements' errors in proportion.", "The states at the Fermi level are averaged over about 0.1 eV.", "The formation energy is relative to ω-Ti (lower in r²SCAN than its usual form) and fcc Pd (ferromagnetic in r²SCAN, unlike the real metal; the moments lower that metal by about 10 meV per Pd atom).", "The relaxed crystal is itself among the listed phases, one from the Materials Project.", "r²SCAN can give a metal moments that are too large, or that the real one lacks, and can choose the wrong order."], "structure": {"cell": {"a": 2.832, "c": 3.85}, "sites": [["Ti", "1a", 0, 0, 0], ["Pd", "1d", 0.5, 0.5, 0.5]], "relaxed_in": "r²SCAN", "before_relaxation": {"source": "a calculated one from the Alexandria database", "space_group": "P4/mmm", "cell": {"a": 2.85, "c": 3.842}, "sites": [["Ti", "1a", 0, 0, 0], ["Pd", "1d", 0.5, 0.5, 0.5]]}}, "values": {"formation_energy_eV_per_atom": -0.546, "energy_above_hull_meV_per_atom": 9, "cohesive_energy_eV_per_atom": 4.94, "band_gap_eV": 0.0, "states_at_fermi_level_per_eV_per_atom": 0.82, "unenhanced_sommerfeld_coefficient_mJ_per_K2_per_mol_of_atoms": 1.92, "density_g_per_cm3": 8.3, "volume_Å3_per_atom": 15.43, "magnetic_order": "antiferromagnetic", "kind_of_order_is_decided_in_this_method": true, "net_moment_μB_per_formula_unit": 0.0, "dimensions_of_bonding": 3, "is_polar": false, "nearest_neighbours_Å": {"Ti–Pd": 2.78}, "neighbours": {"Ti": "8 Pd at 2.78 Å and 4 Ti at 2.83 Å [cuboctahedron]", "Pd": "8 Ti at 2.78 Å and 4 Pd at 2.83 Å [cuboctahedron]"}, "lowest_mixture_of_other_formulas": [{"formula": "Ti2Pd3", "space_group": "Cmcm", "share_of_atoms": 0.625, "formation_energy_eV_per_atom": -0.616, "structure_is_from": "the Materials Project"}, {"formula": "Ti2Pd", "space_group": "I4/mmm", "share_of_atoms": 0.375, "formation_energy_eV_per_atom": -0.453, "structure_is_from": "the Materials Project"}], "energy_above_that_mixture_meV_per_atom": 9}, "measured": ["Measured on TiPd (Pm-3m): volume 16.08 Å³/atom (diffraction)."], "notes_on_the_results": {"notes": ["Another structure of this formula, one built by analogy in space group P31m, lies 9 meV per atom below the crystal. That structure has a formation energy of −0.555 eV per atom and 15.6 Å³ per atom, and is listed with 18 atoms in its primitive cell. On its own mesh of k-points, that structure's gap is zero in r²SCAN.", "Another structure of this formula, one from the Materials Project in space group Pmma, lies 3 meV per atom below the crystal, which counts as a tie, and has nearly the same volume."]}, "run_times": {"relaxation_and_ground_state": ["The learned potential PET-MAD, first guess at the structure, which DFT may not use (2 atoms): 13 s on 4 vCPUs (AMD EPYC).", "r²SCAN single point, 7 runs: from 8 s (2 atoms, 2,304 k-points, light settings) to 40 s (8 atoms, 576 k-points, spin-polarised, light settings) on 4 vCPUs (Intel Xeon), summing to 1.9 min.", "r²SCAN single point, 4 runs (8 atoms, spin-polarised): from 7 s (576 k-points, light settings) to 19 s (1,728 k-points) on 16 vCPUs, summing to 54 s.", "r²SCAN relaxation (2 atoms, 2,916 k-points, spin-polarised, 5 steps): 23 s on 4 vCPUs (Intel Xeon).", "r²SCAN relaxation, 5 runs (spin-polarised): from 16 s (2 atoms, 6,936 k-points, 4 steps) to 77 s (8 atoms, 1,728 k-points, 6 steps) on 16 vCPUs, summing to 2.5 min.", "r²SCAN single point, 2 runs (4 atoms, 1,152 k-points, spin-polarised, light settings): 44 to 45 s each on 4 vCPUs (Intel Xeon).", "r²SCAN single point with band energies (4 atoms, 3,456 k-points, bands at 288 k-points, spin-polarised): 13 s on 16 vCPUs (AMD EPYC).", "Together these used 73 vCPU-minutes."]}}